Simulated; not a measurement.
{"formula": "ScMgNi", "space_group": "Cmcm", "property": "surface energy and work function", "of": {"face": "(0 1 0)", "termination": "Mg, with Sc at 2.04 Å beneath it as cut"}, "method": {"name": "r²SCAN on a slab", "program": "dft", "known_error": "In our r²SCAN tests, work functions were 0.2 eV too low on average and up to 0.7 (37 faces of 16 crystals), and five elements' mean surface energies within 21% of measurement; compounds' are untested."}, "notes": ["The surface stress is rough: in our test on one face of a metal, it went from 0.8 to 1.9 N/m with the mesh and the thickness.", "The cut breaks 31.5 Mg–Mg (3.11 Å) bonds per nm², for the two new faces together.", "The slab is bare and stoichiometric. A learned potential (PET-OMat) chose its cut and starting positions, from which r²SCAN relaxed it. A reconstruction may have been missed, and no other thickness was tried."], "values": {"surface_energy_J_per_m2": 0.84, "work_function_eV": 3.5, "tensile_surface_stress_averaged_over_directions_N_per_m": 0.4, "outer_atoms_move_out_from_slab_middle_A": {"Mg": -0.05}}, "structure": {"cell": {"a": 3.356, "b": 17.575, "c": 3.779}, "sites": [["Sc", "4c", 0, 0.0825, 0.25], ["Mg", "4c", 0, 0.3016, 0.25], ["Ni", "4c", 0, 0.456, 0.25]], "relaxed_in": "r²SCAN", "starting_structure": "a calculated one, made by putting other elements into a structure from the Materials Project or the Crystallography Open Database and relaxing it with the learned potential PET-OMat", "slab": {"atoms": 12, "thickness_A": 17.6, "surface_cell": {"a": 3.36, "b": 3.78, "gamma": 90.0}}}, "ground_state": {"method": "r²SCAN", "program": "dft", "energy_above_hull_meV_per_atom": 5, "magnetic_order": "none"}, "run_times": {"this_property": ["The learned potential PET-OMat, first guess at the structure, which DFT may not use (6 atoms): 8 s on 4 vCPUs (AMD EPYC).", "The learned potential PET-OMat, screening and relaxations of candidate slabs, 3 runs (at most 112 atoms): from 42 s (1 face) to 2.7 min (14 faces) on 16 vCPUs (AMD EPYC), summing to 4.2 min.", "r²SCAN relaxation in a fixed cell, 4 runs (cell with vacuum, 4 steps): from 11 s (12 atoms, 110 k-points) to 2.0 min (48 atoms, 33 k-points) on 16 vCPUs, summing to 4.6 min.", "r²SCAN single point, 8 runs: from 9 s (6 atoms, 2,040 k-points) to 2.2 min (48 atoms, 68 k-points, cell with vacuum) on 16 vCPUs, summing to 6.6 min.", "Together these used 4.1 vCPU-hours.", "These runs were for 4 cuts of its faces together."]}}